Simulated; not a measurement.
{"formula": "Y3Sc3In2", "space_group": "Pmmm", "property": "orbital make-up of the electronic states", "method": {"name": "r²SCAN, with Löwdin's projections of the states", "program": "our DFT code", "known_error": "In our tests on 61 crystals, our DFT code and VASP agreed within 0.05 eV on a centre and 1 point on a share nine times in ten, but another choice of orbitals often changes a share by 10 to 60% of itself, and typically moves a centre by 0.1 eV, or by 0.3 for an early metal's d and 0.7 for a metal's p."}, "notes": ["Our DFT code projects the states on free atoms' orbitals, made orthogonal by Löwdin's method, and our own script averages over energy, so counts and shares are approximate.", "A shell's centre is the mean energy of the middle 80% of its filled states, over all its element's atoms, and its marks are the means around their 10% and 90% points. Its count includes its share of the bonds, so a formally empty shell has one too.", "Energies are from the Fermi level, and states are counted down to −17 eV. A shell may have gaps between its marks, so its centre is a mean and needn't be a level. Weight in a distant band can pull a mark far out, and the centre too.", "Densities of states are of both spins, and are converged to about 5%, except beside narrow peaks and in dips. Those at the Fermi level are averaged over about 0.1 eV, so beside a steep edge they take in its tail.", "The rest of the states lies in shells that aren't named, such as most elements' outer s, or in no orbital, as between the atoms. Most metals' empty p shells aren't projected on, so their neighbours' counts and shares take in part of that weight.", "The d shells of Y and Sc are wide enough to take in part of the neighbours' states, so their weight in the filled states and at the Fermi level can be too high.", "These states are calculated without spin–orbit coupling, which would split In 5p.", "The remaining notes are on the crystal's structure and ground state.", "r²SCAN can give a metal moments that are too large, or that the real one lacks, and can choose the wrong order."], "structure": {"cell": {"a": 4.739, "b": 4.725, "c": 9.321}, "sites": [["Y", "1a", 0, 0, 0], ["Y", "1c", 0, 0, 0.5], ["Y", "1f", 0.5, 0.5, 0], ["Sc", "1h", 0.5, 0.5, 0.5], ["Sc", "2s", 0.5, 0, 0.2581], ["In", "2r", 0, 0.5, 0.2543]], "relaxed_in": "r²SCAN", "starting_structure": "a calculated one from the Alexandria database"}, "values": {"filled_shells": {"Y 4d": {"electrons_per_atom": 2.2, "centre_eV": -1.31, "lower_mark_eV": -3.8, "upper_mark_eV": -0.3}, "Sc 3d": {"electrons_per_atom": 1.7, "centre_eV": -0.96, "lower_mark_eV": -2.9, "upper_mark_eV": -0.2}, "In 5s": {"electrons_per_atom": 1.2, "centre_eV": -5.78, "lower_mark_eV": -6.5, "upper_mark_eV": -4.0}, "In 5p": {"electrons_per_atom": 2.7, "centre_eV": -1.78, "lower_mark_eV": -3.3, "upper_mark_eV": -0.7}}, "states_at_the_fermi_level_per_eV_per_atom": 0.78, "mean_states_per_eV_per_atom_in_ranges_from_the_fermi_level": {"−1.5 to 0 eV": 1.02, "−0.3 to 0 eV": 0.78, "0 to 0.3 eV": 0.8, "0 to 1.5 eV": 1.1}, "shares_at_the_fermi_level_percent": {"Sc 3d": 46, "Y 4d": 35, "In 5p": 6, "the rest": 12}, "states_at_the_fermi_level_per_eV_per_atom_of_its_element": {"Y 4d": 0.73, "Sc 3d": 0.97, "In 5s": 0.005, "In 5p": 0.19}}, "ground_state": {"method": "r²SCAN", "program": "our DFT code", "energy_above_hull_meV_per_atom": 45, "magnetic_order": "ferromagnetic"}, "notes_on_the_results": {"notes": ["Within 1.5 eV of the Fermi level the density of states, per eV and atom and averaged over about 0.1 eV, is highest (1.72) at +0.90 eV. It stays above half of that from +0.48 to +1.23 eV. Within 1.5 eV of the Fermi level it is lowest (0.59) at the lower end of that range."]}, "run_times": {"this_property": ["Our DFT code, r²SCAN single point with density of states (8 atoms, 256 k-points, 1,372-point k-mesh for the density of states, spin-polarised): 57 s on 16 vCPUs (AMD EPYC)."]}}